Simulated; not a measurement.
{"material": "amorphous Si₀.₇La₀.₃O₁.₈₅ on monolayer WS₂", "family": "amorphous insulators on monolayer channels", "design": {"channel": "WS2", "host": "Si", "guest": "La", "share": 0.3, "nitrogen": 0}, "what": "one periodic stack of amorphous Si₀.₇La₀.₃O₁.₈₅ and monolayer WS₂, with two interfaces", "formula": "La12W12H8O78S24Si28", "method": "A stack is periodic, with one perfect trigonal prismatic sheet of 12 formula units between the two faces of a film of the insulator. The film was melted and quenched alone by the learned potential PET-MAD, with every mass set to 25 u, and four hydrogens on each face, which extra anions balance (two H₂O in an oxide). Restraints kept it within 21 Å, the anions apart, and each hydrogen on an anion near its face. That potential, with D3's dispersion, laid the sheet on the film and set the stack's height. Then r²SCAN+rVV10 relaxed its atoms for up to about eight steps at Γ, and r²SCAN at one other k-point lined up the sheet and the film's middle by the potentials at their atoms. The insulator's edges are medians over 6 cells of the glass alone, which PET-MAD quenched and r²SCAN relaxed. They are from PBE0 with 1/ε∞ of exact exchange, in one snapshot of PET-MAD's zero-point and 300 K vibrations. The sheet is cut from the 2H crystal, as r²SCAN+rVV10 relaxes that. Its edges are the free sheet's in HSE06, each moved as spin–orbit coupling moves r²SCAN's. The code is our DFT code, but for the crystal, the spin–orbit shifts and the glass's ε∞, which are VASP's.", "check_against_measurements": {"summary": "This method failed its check, against 20 barriers for holes by photoemission on MoS₂ and WS₂ of one or more layers. A change of insulator was 1.31 eV off (root mean square), where 0.5 was allowed and predicting no change gives 1.28. The values were 1.0 eV off, and the worst, one each of TiO₂ and ZnO, 2.5 eV. Three changes of channel on silica were 0.95 eV off, against 0.57. Six conduction edges by internal photoemission were from 0.4 eV too low to 1.4 eV too high. These figures are from before hydrogen was tethered to the anions in the melt. The channel's gap, which the barrier for electrons subtracts, is unchecked, as are the density, the permittivity and the bonds.", "properties": {}}, "caveats": ["The barriers rest on the dipoles of the film's faces, which the potential and the assumed amount of hydrogen set, and the standard errors leave that out. The potential feels no long-range field, and nothing keeps a film unpolarised. So a stack's barriers are for the film's middle, between faces whose own can differ by 2 eV. An insulator that is grown on a sheet may meet it quite differently, and its screening of the sheet's gap isn't included.", "A stack has a gap if r²SCAN gives it over 0.3 eV at its one k-point. The others are averaged in, and the mean is unsound if they are the majority.", "By our own rule, a cell is partly crystallised if its cations' strongest Bragg peak is over half a perfect crystal's. Glassy ones have 0.15 to 0.4 of it, and some lie between.", "The hybrid's gaps of these glasses can miss those of real films by about 2 eV either way. Silica's is 9.9 eV against a measured 8.9 (Afanas'ev and Stesmans, 2000).", "The quick quench leaves defects in some films, such as molecules of water, or silicon with under four anions."], "against_photoemission": "This very pair wasn't compared. In the check's SiO₂ on monolayer WS₂, the barrier for holes is 0.97 eV above one group's measured value. In the check's SiO₂ on multilayer WS₂, the insulator's conduction edge over the channel's valence edge is 0.59 eV above one group's measured value, and the barrier for holes is 0.85 eV above one group's measured value. This design may miss by another amount.", "this_stack": {"electron_barrier_ev": 2.797, "hole_barrier_ev": 3.016, "r2scan_gap_at_one_k_point_ev": 2.458}, "mean_of_all_stacks": {"electron_barrier_ev": 2.603, "hole_barrier_ev": 3.208, "percent_with_a_gap": 100.0}, "partly_crystallised": false, "strongest_bragg_peak_of_the_cations": 0.225, "closest_pair_across_without_hydrogen": {"atoms": "S–O", "angstrom": 3.02}, "hydrogens_on_no_anion": 0, "oxygens_with_two_or_more_hydrogens": 2, "silicons_with_under_four_anions": 0, "quench_ps": 14.1, "structure_from_learned_potential": {"lattice_angstrom": [[10.97, 0.0, 0.0], [-5.485, 9.5, 0.0], [0.0, 0.0, 26.758]], "sites_fractional": [["W", 0.1676, 0.6403, 0.0601], ["S", 0.8336, 0.3071, 0.0011], ["S", 0.8329, 0.3061, 0.1179], ["W", 0.3336, 0.9733, 0.0595], ["S", 0.0009, 0.6393, 0.0023], ["S", 0.9996, 0.6396, 0.118], ["W", 0.1671, 0.1391, 0.059], ["S", 0.8332, 0.8047, 0.0007], ["S", 0.833, 0.8067, 0.1174], ["W", 0.3334, 0.4729, 0.0604], ["S", 0.0003, 0.1401, 0.0007], ["S", 0.9989, 0.137, 0.1159], ["W", 0.4997, 0.8068, 0.0595], ["S", 0.1668, 0.4722, 0.0023], ["S", 0.1652, 0.4722, 0.1182], ["W", 0.5001, 0.3064, 0.0594], ["S", 0.1663, 0.9723, 0.0009], ["S", 0.1663, 0.9732, 0.1177], ["W", 0.6659, 0.6388, 0.0594], ["S", 0.333, 0.3072, 0.0012], ["S", 0.3323, 0.3052, 0.1179], ["W", 0.8313, 0.9714, 0.0585], ["S", 0.4986, 0.6389, 0.0013], ["S", 0.5004, 0.6408, 0.1182], ["W", 0.6662, 0.1397, 0.0592], ["S", 0.3325, 0.8059, 0.0012], ["S", 0.3335, 0.807, 0.1182], ["W", 0.8324, 0.4723, 0.0597], ["S", 0.4996, 0.14, 0.0008], ["S", 0.5001, 0.1403, 0.1178], ["W", 0.9999, 0.8064, 0.0596], ["S", 0.6668, 0.4726, 0.0011], ["S", 0.6664, 0.4731, 0.118], ["W", 0.9988, 0.3057, 0.0595], ["S", 0.6654, 0.9729, 0.0005], ["S", 0.6674, 0.9739, 0.1175], ["O", 0.9117, 0.0618, 0.2909], ["O", 0.1867, 0.2573, 0.2943], ["Si", 0.8023, 0.7946, 0.6806], ["O", 0.4605, 0.8813, 0.413], ["O", 0.7491, 0.7682, 0.3172], ["La", 0.5097, 0.4909, 0.6411], ["La", 0.0663, 0.6952, 0.7194], ["O", 0.2451, 0.5227, 0.826], ["Si", 0.8382, 0.3119, 0.6602], ["Si", 0.5956, 0.8008, 0.7488], ["Si", 0.6473, 0.618, 0.2952], ["O", 0.7307, 0.3237, 0.3214], ["Si", 0.5899, 0.8523, 0.4163], ["O", 0.2332, 0.4333, 0.7351], ["Si", 0.4107, 0.0416, 0.4946], ["O", 0.3873, 0.3217, 0.7128], ["O", 0.8122, 0.7756, 0.4353], ["Si", 0.2166, 0.8367, 0.6159], ["O", 0.1587, 0.3772, 0.4845], ["O", 0.7951, 0.0723, 0.5357], ["O", 0.1955, 0.9578, 0.5884], ["O", 0.0104, 0.7128, 0.448], ["O", 0.5485, 0.1941, 0.8742], ["O", 0.5829, 0.9412, 0.7377], ["Si", 0.186, 0.5335, 0.4975], ["O", 0.7645, 0.494, 0.4733], ["Si", 0.1593, 0.0416, 0.7991], ["O", 0.4463, 0.1276, 0.4438], ["O", 0.955, 0.4606, 0.412], ["Si", 0.2153, 0.2667, 0.3537], ["O", 0.286, 0.8961, 0.6697], ["Si", 0.456, 0.5225, 0.3874], ["O", 0.0637, 0.9756, 0.4596], ["Si", 0.8646, 0.5831, 0.8356], ["O", 0.7592, 0.417, 0.8249], ["O", 0.6959, 0.1673, 0.7936], ["O", 0.6416, 0.754, 0.697], ["O", 0.0318, 0.2595, 0.2177], ["O", 0.7907, 0.5427, 0.3758], ["La", 0.2103, 0.3754, 0.8886], ["O", 0.8824, 0.758, 0.5265], ["O", 0.3808, 0.2134, 0.6247], ["O", 0.0094, 0.1902, 0.8808], ["Si", 0.3808, 0.8893, 0.3615], ["O", 0.267, 0.8866, 0.4879], ["O", 0.984, 0.3193, 0.3071], ["Si", 0.2766, 0.1276, 0.5794], ["O", 0.3177, 0.7933, 0.5851], ["O", 0.9321, 0.2264, 0.6512], ["O", 0.2233, 0.8418, 0.388], ["O", 0.1206, 0.5583, 0.9009], ["O", 0.115, 0.1785, 0.6958], ["La", 0.9181, 0.9315, 0.365], ["O", 0.993, 0.9446, 0.8141], ["O", 0.7179, 0.9615, 0.3816], ["O", 0.0013, 0.6442, 0.8026], ["O", 0.3225, 0.2155, 0.369], ["O", 0.4829, 0.0457, 0.3402], ["O", 0.3924, 0.326, 0.8761], ["O", 0.2882, 0.4387, 0.3713], ["O", 0.3448, 0.6213, 0.5227], ["Si", 0.9431, 0.8199, 0.4727], ["Si", 0.1874, 0.7763, 0.4441], ["Si", 0.2895, 0.575, 0.7702], ["O", 0.2608, 0.0592, 0.8467], ["O", 0.4631, 0.6631, 0.7689], ["O", 0.3454, 0.7612, 0.3245], ["O", 0.8124, 0.3294, 0.602], ["La", 0.403, 0.1127, 0.7036], ["Si", 0.6369, 0.9547, 0.5251], ["O", 0.2427, 0.6747, 0.7448], ["La", 0.2333, 0.2118, 0.4661], ["O", 0.1992, 0.9816, 0.7512], ["O", 0.6958, 0.1888, 0.6934], ["O", 0.4728, 0.4382, 0.4342], ["Si", 0.8167, 0.4955, 0.3178], ["O", 0.9116, 0.4537, 0.6905], ["O", 0.9791, 0.5815, 0.306], ["Si", 0.8714, 0.5371, 0.4277], ["O", 0.7257, 0.8557, 0.7882], ["La", 0.5476, 0.278, 0.3818], ["O", 0.2045, 0.6378, 0.4488], ["La", 0.6278, 0.615, 0.497], ["La", 0.726, 0.1091, 0.3121], ["La", 0.9881, 0.2652, 0.5593], ["O", 0.3704, 0.1406, 0.5287], ["Si", 0.4001, 0.7077, 0.5763], ["Si", 0.411, 0.2059, 0.852], ["La", 0.8665, 0.5642, 0.5763], ["O", 0.8814, 0.7904, 0.733], ["O", 0.8881, 0.5917, 0.8967], ["O", 0.5674, 0.8258, 0.566], ["Si", 0.8494, 0.8165, 0.7914], ["O", 0.5605, 0.6334, 0.2481], ["O", 0.0584, 0.5075, 0.5344], ["O", 0.7813, 0.6718, 0.6443], ["O", 0.1757, 0.1868, 0.5586], ["O", 0.1946, 0.2051, 0.7878], ["O", 0.4921, 0.2359, 0.7937], ["O", 0.5617, 0.8944, 0.2634], ["O", 0.6139, 0.504, 0.567], ["O", 0.5337, 0.5099, 0.3379], ["O", 0.6323, 0.8643, 0.4751], ["O", 0.8834, 0.9602, 0.6626], ["O", 0.0638, 0.7019, 0.624], ["O", 0.8636, 0.1116, 0.7374], ["La", 0.1268, 0.5378, 0.3483], ["Si", 0.9505, 0.1161, 0.6873], ["Si", 0.6371, 0.2575, 0.8219], ["O", 0.3909, 0.5975, 0.617], ["O", 0.079, 0.1788, 0.3881], ["Si", 0.2381, 0.2901, 0.7343], ["O", 0.7862, 0.6746, 0.824], ["O", 0.5218, 0.6836, 0.4046], ["O", 0.5343, 0.0205, 0.5177], ["O", 0.7249, 0.5319, 0.2787], ["Si", 0.0293, 0.2222, 0.2765], ["Si", 0.7121, 0.1035, 0.7416], ["H", 0.0309, 0.1959, 0.1926], ["H", 0.5167, 0.5587, 0.224], ["H", 0.4714, 0.836, 0.2823], ["H", 0.5853, 0.8258, 0.2507], ["H", 0.1414, 0.5855, 0.8659], ["H", 0.0382, 0.566, 0.9089], ["H", 0.8958, 0.6743, 0.9124], ["H", 0.9413, 0.1094, 0.8626]]}, "structure_after_r2scan": {"lattice_angstrom": [[10.97, 0.0, 0.0], [-5.485, 9.5, 0.0], [0.0, 0.0, 26.758]], "sites_fractional": [["W", 0.1758, 0.5763, 0.061], ["S", 0.8417, 0.2422, 0.0017], ["S", 0.8414, 0.2415, 0.1191], ["W", 0.3418, 0.9083, 0.061], ["S", 0.0087, 0.5756, 0.0034], ["S", 0.0085, 0.5749, 0.1199], ["W", 0.175, 0.0747, 0.0609], ["S", 0.8417, 0.7416, 0.0028], ["S", 0.841, 0.7413, 0.1197], ["W", 0.3422, 0.4082, 0.0607], ["S", 0.0077, 0.0738, 0.0022], ["S", 0.0082, 0.0749, 0.1191], ["W", 0.5083, 0.7421, 0.0611], ["S", 0.1754, 0.409, 0.0024], ["S", 0.1759, 0.4091, 0.1187], ["W", 0.5087, 0.242, 0.0604], ["S", 0.1748, 0.9078, 0.0023], ["S", 0.1755, 0.9087, 0.1198], ["W", 0.6751, 0.5742, 0.0609], ["S", 0.341, 0.241, 0.0019], ["S", 0.3421, 0.2417, 0.1193], ["W", 0.841, 0.9081, 0.061], ["S", 0.5088, 0.5757, 0.0022], ["S", 0.5086, 0.5743, 0.1195], ["W", 0.6752, 0.0753, 0.0605], ["S", 0.3421, 0.7421, 0.0022], ["S", 0.3419, 0.742, 0.1199], ["W", 0.8414, 0.4082, 0.0609], ["S", 0.508, 0.0744, 0.002], ["S", 0.509, 0.0758, 0.1192], ["W", 0.0085, 0.7419, 0.0615], ["S", 0.6757, 0.4085, 0.0017], ["S", 0.6747, 0.4078, 0.1195], ["W", 0.0078, 0.2414, 0.0605], ["S", 0.6749, 0.9083, 0.0021], ["S", 0.6748, 0.9089, 0.1197], ["O", 0.8963, 0.083, 0.2906], ["O", 0.1739, 0.2709, 0.2938], ["Si", 0.8037, 0.8042, 0.6816], ["O", 0.4483, 0.9037, 0.413], ["O", 0.7232, 0.789, 0.3145], ["La", 0.4999, 0.5067, 0.6405], ["La", 0.0753, 0.707, 0.7204], ["O", 0.2404, 0.5304, 0.8221], ["Si", 0.8494, 0.3283, 0.6646], ["Si", 0.6037, 0.8168, 0.7518], ["Si", 0.6246, 0.6363, 0.2938], ["O", 0.7192, 0.3529, 0.3201], ["Si", 0.5771, 0.8736, 0.4157], ["O", 0.2512, 0.4523, 0.7318], ["Si", 0.3975, 0.0595, 0.4935], ["O", 0.3945, 0.3315, 0.714], ["O", 0.8013, 0.7969, 0.4347], ["Si", 0.2052, 0.852, 0.615], ["O", 0.1523, 0.3974, 0.4835], ["O", 0.7838, 0.0949, 0.5355], ["O", 0.1813, 0.9733, 0.589], ["O", 0.9998, 0.7327, 0.4458], ["O", 0.5593, 0.2062, 0.8755], ["O", 0.5903, 0.9575, 0.7418], ["Si", 0.1781, 0.5537, 0.4954], ["O", 0.7522, 0.5116, 0.4691], ["Si", 0.1689, 0.0594, 0.7991], ["O", 0.4302, 0.1493, 0.4435], ["O", 0.9441, 0.4853, 0.4058], ["Si", 0.1996, 0.2858, 0.3535], ["O", 0.2823, 0.911, 0.6677], ["Si", 0.4398, 0.5429, 0.3868], ["O", 0.0557, 0.9944, 0.4584], ["Si", 0.878, 0.6002, 0.8379], ["O", 0.7752, 0.432, 0.8297], ["O", 0.7166, 0.1846, 0.7973], ["O", 0.646, 0.7716, 0.6989], ["O", 0.0266, 0.2578, 0.2131], ["O", 0.7811, 0.573, 0.3733], ["La", 0.2181, 0.3794, 0.8819], ["O", 0.875, 0.7765, 0.5252], ["O", 0.3734, 0.2298, 0.6237], ["O", 0.015, 0.1947, 0.8919], ["Si", 0.3728, 0.9153, 0.361], ["O", 0.2556, 0.9033, 0.4868], ["O", 0.9789, 0.3467, 0.2989], ["Si", 0.2638, 0.1431, 0.5798], ["O", 0.3035, 0.8086, 0.5822], ["O", 0.9325, 0.2339, 0.6508], ["O", 0.2131, 0.8632, 0.3865], ["O", 0.1404, 0.57, 0.903], ["O", 0.1207, 0.1924, 0.6963], ["La", 0.8996, 0.9477, 0.3626], ["O", 0.0039, 0.9558, 0.814], ["O", 0.7041, 0.9839, 0.3807], ["O", 0.0134, 0.6631, 0.8041], ["O", 0.3089, 0.2383, 0.3708], ["O", 0.4763, 0.0738, 0.3415], ["O", 0.4084, 0.3432, 0.875], ["O", 0.2718, 0.4588, 0.3699], ["O", 0.3379, 0.6434, 0.52], ["Si", 0.9336, 0.8398, 0.4713], ["Si", 0.177, 0.7951, 0.4423], ["Si", 0.299, 0.5908, 0.7681], ["O", 0.2728, 0.0779, 0.846], ["O", 0.4725, 0.679, 0.7729], ["O", 0.3402, 0.7902, 0.3228], ["O", 0.8193, 0.3569, 0.6081], ["La", 0.4112, 0.127, 0.7012], ["Si", 0.6264, 0.9764, 0.5241], ["O", 0.2602, 0.6946, 0.7411], ["La", 0.2238, 0.2286, 0.4649], ["O", 0.2125, 0.0055, 0.7506], ["O", 0.7046, 0.2047, 0.6969], ["O", 0.458, 0.4613, 0.4342], ["Si", 0.8047, 0.5246, 0.3153], ["O", 0.9323, 0.4614, 0.6987], ["O", 0.9669, 0.6111, 0.3028], ["Si", 0.8623, 0.5614, 0.4243], ["O", 0.7365, 0.8696, 0.7899], ["La", 0.5384, 0.3057, 0.3826], ["O", 0.1931, 0.6558, 0.4464], ["La", 0.617, 0.6372, 0.4958], ["La", 0.7198, 0.1402, 0.3126], ["La", 0.9821, 0.2854, 0.5586], ["O", 0.3556, 0.1551, 0.5287], ["Si", 0.3903, 0.7269, 0.5743], ["Si", 0.426, 0.2216, 0.8514], ["La", 0.8575, 0.5817, 0.5746], ["O", 0.8851, 0.7983, 0.7331], ["O", 0.9037, 0.6136, 0.8989], ["O", 0.5569, 0.8481, 0.5649], ["Si", 0.8587, 0.8279, 0.792], ["O", 0.5223, 0.6387, 0.2497], ["O", 0.0503, 0.5271, 0.5325], ["O", 0.7731, 0.6775, 0.6453], ["O", 0.1644, 0.2045, 0.5594], ["O", 0.1987, 0.2233, 0.7892], ["O", 0.5105, 0.252, 0.7942], ["O", 0.5569, 0.9371, 0.2598], ["O", 0.6065, 0.5263, 0.5659], ["O", 0.5191, 0.5272, 0.3382], ["O", 0.6229, 0.8864, 0.4741], ["O", 0.8908, 0.9693, 0.6627], ["O", 0.0531, 0.7162, 0.6246], ["O", 0.8708, 0.1208, 0.7375], ["La", 0.1189, 0.5669, 0.3419], ["Si", 0.9556, 0.1258, 0.6869], ["Si", 0.6536, 0.2732, 0.8243], ["O", 0.3834, 0.6165, 0.6145], ["O", 0.0612, 0.1961, 0.3865], ["Si", 0.2453, 0.3035, 0.7343], ["O", 0.7949, 0.6863, 0.8249], ["O", 0.5071, 0.7049, 0.4036], ["O", 0.5244, 0.0429, 0.516], ["O", 0.7115, 0.5601, 0.2764], ["Si", 0.0194, 0.2389, 0.2732], ["Si", 0.7227, 0.1183, 0.7444], ["H", 0.0266, 0.1856, 0.1925], ["H", 0.5185, 0.6018, 0.2163], ["H", 0.4685, 0.872, 0.2787], ["H", 0.59, 0.8764, 0.2464], ["H", 0.1656, 0.5988, 0.8682], ["H", 0.0558, 0.5754, 0.9087], ["H", 0.927, 0.7037, 0.9128], ["H", 0.9323, 0.1206, 0.8761]]}, "definitions": "The barrier for holes is the channel's valence edge less the insulator's, and that for electrons is the insulator's conduction edge less the channel's. By our own rule, the glass's valence edge passes over one filled level for every 20 anions, which in oxides usually puts it 0.2 to 0.7 eV under the highest, and with nitrogen can put it further. Its conduction edge passes over up to as many empty levels that are spread over fewer than ten atoms.", "run_times": ["r²SCAN and HSE06 on the channel in our DFT code, 2 runs (3 to 12 atoms): 22 to 28 s each on 16 vCPUs (AMD EPYC, Intel Xeon).", "melt, quench and vibrations of the glass with PET-MAD, 6 runs (114 atoms): 1,766 to 1,977 s each on 4 vCPUs (AMD EPYC).", "r²SCAN relaxation of the glass in our DFT code, 6 runs (114 atoms): 134 to 541 s each on 16 vCPUs (AMD EPYC, Intel Xeon).", "levels of the glass in our DFT code, once with HSE06 and twice with dielectric-dependent PBE0, 6 runs (114 atoms): 305 to 503 s each on 16 vCPUs (AMD EPYC, Intel Xeon).", "melt and quench of the film with PET-MAD, 16 runs (126 atoms): 1,915 to 2,377 s each on 4 vCPUs (AMD EPYC).", "relaxation of the sheet on the film with PET-MAD and D3, 16 runs (162 atoms): 507 to 675 s each on 4 vCPUs (AMD EPYC).", "r²SCAN+rVV10 relaxation of the stack in our DFT code, 16 runs (162 atoms): 67 to 186 s each on 16 vCPUs (AMD EPYC, Intel Xeon)."]}